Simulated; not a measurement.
{"formula": "Mn3Ti3Sn2O16", "space_group": "Cm", "property": "orbital make-up of the electronic states", "method": {"name": "r²SCAN+U (U = 1.7 eV on Mn and 1.4 eV on Ti), with Löwdin's projections of the states", "program": "our DFT code", "known_error": "In our tests on eleven compounds of Cr to Ni, VASP's U, which acts on other orbitals than our DFT code's, gave the d states 1 to 9 points more of the valence edge, in one made the lowest empty state another band's, and moved the d states' centre up by up to 0.4 eV and the anion's p down by up to 0.6 in the five where those were compared, while another choice of orbitals often changes a share by 10 to 60% of itself."}, "notes": ["Our DFT code projects the states on free atoms' orbitals, made orthogonal by Löwdin's method, and our own script averages over energy, so counts and shares are approximate.", "A shell's centre is the mean energy of the middle 80% of its filled states, over all its element's atoms, and its marks are the means around their 10% and 90% points. Its count includes its share of the bonds, so a formally empty shell has one too.", "What a shell has below the lowest energy that is counted, as in the 2s bands of N, O and F, is left out, so its count can be short.", "Energies are from the valence-band top, and states are counted down to −12 eV, or −17 for Sn 5s. A shell may have gaps between its marks, so its centre is a mean and needn't be a level. Weight in a distant band can pull a mark far out, and the centre too.", "The U lowers the filled states of the shell that it acts on and raises the empty ones, so these figures depend on its size.", "The shares of the highest filled and the lowest empty state are means over any states that are degenerate with them. Those within 0.3 eV can differ, since a flatter band nearby can outweigh that state.", "The rest of the states lies in shells that aren't named, such as most elements' outer s, or in no orbital, as between the atoms. Most metals' empty p shells aren't projected on, so their neighbours' counts and shares take in part of that weight.", "These states are calculated without spin–orbit coupling, which would split Sn 5p.", "The remaining notes are on the crystal's structure and ground state.", "In our tests on oxides, the gap in r²SCAN with a U missed measured ones by 0.5 eV on average, and was about as often too wide as too narrow.", "r²SCAN+U can choose the wrong magnetic order, or give one to a crystal that really has none."], "values": {"filled_shells": {"Mn 3d": {"electrons_per_atom": 4.8, "centre_eV": -3.83, "lower_mark_eV": -5.6, "upper_mark_eV": -1.3}, "Ti 3d": {"electrons_per_atom": 1.9, "centre_eV": -3.33, "lower_mark_eV": -5.1, "upper_mark_eV": -1.4}, "Sn 5s": {"electrons_per_atom": 0.6, "centre_eV": -6.46, "lower_mark_eV": -7.0, "upper_mark_eV": -3.3}, "Sn 5p": {"electrons_per_atom": 0.8, "centre_eV": -4.14, "lower_mark_eV": -5.4, "upper_mark_eV": -1.9}, "O 2p": {"electrons_per_atom": 4.9, "centre_eV": -2.58, "lower_mark_eV": -5.0, "upper_mark_eV": -0.6}}, "shares_within_0.3_eV_of_the_valence_band_top_percent": {"O 2p": 91, "Mn 3d": 6, "Ti 3d": 1, "the rest": 2}, "shares_within_0.3_eV_of_the_conduction_band_bottom_percent": {"Mn 3d": 47, "O 2p": 32, "Ti 3d": 12, "Sn 5p": 1, "Sn 5s": 1, "the rest": 7}, "shares_of_the_highest_filled_state_percent": {"O 2p": 90, "Mn 3d": 7, "Ti 3d": 1, "the rest": 2}, "shares_of_the_lowest_empty_state_percent": {"Mn 3d": 50, "O 2p": 30, "Ti 3d": 10, "Sn 5p": 2, "Sn 5s": 1, "the rest": 7}}, "structure": {"cell": {"a": 10.101, "b": 5.834, "c": 9.359, "beta": 91.56}, "sites": [["Mn", "2a", 0, 0, 0], ["Mn", "4b", 0.0861, 0.2535, 0.5], ["Ti", "2a", 0.3341, 0, 0.4971], ["Ti", "4b", 0.2508, 0.2511, 0.9976], ["Sn", "2a", 0.5073, 0, 0.2218], ["Sn", "2a", 0.844, 0, 0.7184], ["O", "2a", 0.0142, 0, 0.6053], ["O", "2a", 0.1648, 0, 0.4002], ["O", "2a", 0.164, 0, 0.8996], ["O", "2a", 0.3383, 0, 0.1037], ["O", "2a", 0.5117, 0, 0.6038], ["O", "2a", 0.653, 0, 0.3874], ["O", "2a", 0.6934, 0, 0.8743], ["O", "2a", 0.8428, 0, 0.1055], ["O", "4b", 0.0913, 0.2453, 0.1071], ["O", "4b", 0.2555, 0.2441, 0.6056], ["O", "4b", 0.4157, 0.2826, 0.8812], ["O", "4b", 0.4349, 0.2224, 0.38]], "relaxed_in": "r²SCAN+U (U = 1.7 eV on Mn and 1.4 eV on Ti)", "starting_structure": "a calculated one from the Alexandria database"}, "ground_state": {"method": "r²SCAN+U", "program": "our DFT code", "energy_above_hull_meV_per_atom": 116, "magnetic_order": "antiferromagnetic"}, "run_times": {"this_property": ["Our DFT code, r²SCAN+U single point with density of states (48 atoms, 45 k-points, 360-point k-mesh for the density of states, spin-polarised): 14 min on 16 vCPUs (AMD EPYC)."]}}